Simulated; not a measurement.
{"formula": "MoS2", "space_group": "P6_3/mmc", "property": "a dopant's or impurity's charge states, levels and formation energy", "of": {"defect": "Pd on Mo's site"}, "series": ["Guests on Mo's site in MoS2 (P6_3/mmc)", "Pd on Mo's site in different crystals"], "results": {"r²SCAN+rVV10": {"method": {"name": "r²SCAN+rVV10 supercell at one k-point, searched from several starting structures in PBEsol, corrected for its size, and set against HSE06's band edges, with the energies of the states that are stable or nearly so from a larger supercell of 114 atoms at four k-points", "program": "VASP 6.6.1 for the supercells and the alignment of the band edges, and our DFT code for the host's permittivities, gap in HSE06 and competing phases, with our own scripts for the search, the relaxations and the size correction", "known_error": "As it's run here, against 33 measured levels of 4d and 5d metals on a site (21 in Si or Ge), this method was 0.18 eV off on average, or 14% of the gap (35% at worst), and mostly too high, where guessing mid-gap is 26% off. Any that it didn't find in the gap (5) count as at its edge. That passed our mark. The tests of the method as it's run here weren't blind: the calculation, and our rules for which values count, were refined after results on those cases had been seen, though nothing was fitted to them. Formation energies were checked only for 8 interstitial 3d metals in Si, and were 0.43 eV (16%) from measured ones on average, and mostly too low.", "formation_energies": "They are VASP's, all lowered by 0.01 eV, which is our DFT code's difference from it on single points at a charge of −1, each with its own elements. That is because VASP's PAW files here are lighter."}, "values": {"host_band_gap_in_HSE06_eV": 1.48, "stable_charges": [1, 0, -1, -2], "transition_levels": [{"charges": "+1/0", "above_valence_band_eV": 0.2, "below_conduction_band_eV": 1.28}, {"charges": "0/-1", "above_valence_band_eV": 0.66, "below_conduction_band_eV": 0.82}, {"charges": "-1/-2", "above_valence_band_eV": 1.22, "below_conduction_band_eV": 0.26}], "formation_energy_with_fermi_level_at_valence_band_top_eV": {"+1": 3.03, "0": 3.23, "-1": 3.89, "-2": 5.11, "-3": 6.93}, "formation_energy_with_fermi_level_in_mid_gap_eV": 3.15, "growth_for_these_energies": {"favours_the_defect": "most", "chemical_potentials_from_elements_at_0_K_eV": {"Pd": -0.85, "Mo": -2.79}, "in_equilibrium_with": ["solid PdS₂ from the Materials Project"]}, "unpaired_electrons": {"+1": 1, "0": null, "-1": 1, "-2": null}}, "bader_charges": {"method": "Bader's partition of r²SCAN+rVV10's density in our DFT code, on VASP's structures and spins, in units of e. They are usually much smaller than formal charges.", "by_the_cell's_charge": {"+1": {"guest": 0.34, "atom_that_it_replaces": 1.32, "nearest_neighbours": [{"element": "Mo", "count": 1, "mean_charge": 1.38, "in_the_perfect_crystal": 1.32}, {"element": "S", "count": 5, "mean_charge": -0.49, "in_the_perfect_crystal": -0.66}]}, "0": {"guest": 0.34, "atom_that_it_replaces": 1.32, "nearest_neighbours": [{"element": "Mo", "count": 1, "mean_charge": 1.37, "in_the_perfect_crystal": 1.32}, {"element": "S", "count": 5, "mean_charge": -0.53, "in_the_perfect_crystal": -0.66}]}, "−1": {"guest": 0.35, "atom_that_it_replaces": 1.32, "nearest_neighbours": [{"element": "Mo", "count": 2, "mean_charge": 1.36, "in_the_perfect_crystal": 1.32}, {"element": "S", "count": 5, "mean_charge": -0.57, "in_the_perfect_crystal": -0.66}]}, "−2": {"guest": 0.35, "atom_that_it_replaces": 1.32, "nearest_neighbours": [{"element": "Mo", "count": 2, "mean_charge": 1.34, "in_the_perfect_crystal": 1.32}, {"element": "S", "count": 4, "mean_charge": -0.57, "in_the_perfect_crystal": -0.66}]}}}, "second_code": {"method": "Our DFT code repeated the stable states in r²SCAN+rVV10 as single points on VASP's structures and spins, with its own PAW files and its own energies of the elements. It then searched each for a lower electronic state, with the spin free and the atoms held. The structures, the band edges, any change in a larger supercell and any hydrogen-like estimate are taken from the first calculation, so those aren't checked.", "levels_above_valence_band": {"(+1/0)": {"VASP_eV": 0.2, "dft_eV": 0.2, "difference_as_percent_of_the_gap": -0.2}, "(0/−1)": {"VASP_eV": 0.66, "dft_eV": 0.65, "difference_as_percent_of_the_gap": -1.1}, "(−1/−2)": {"VASP_eV": 1.22, "dft_eV": 1.2, "difference_as_percent_of_the_gap": -1.4}}, "formation_energy_from_the_elements_in_mid_gap": {"VASP_eV": 5.11, "dft_eV": 5.09, "difference_as_percent": -0.3}, "search_by_charge": {"+1": "It found no state more than 0.05 eV lower.", "0": "It found no state more than 0.05 eV lower.", "−1": "It found no state more than 0.05 eV lower.", "−2": "It found no state more than 0.05 eV lower."}}, "g0w0": {"method": "Our DFT code ran G₀W₀ from r²SCAN, without spin–orbit coupling, on the host's own cell, with a k-mesh of 5×5×2, and on the defect's closed shells, with the supercell's 54 sites and one k-point. A closed shell's quasiparticle gives the level with the atoms held, and our own code corrects that for the cell's size, taking its charge as a point. It also adds the change that treating the layers as dielectric slabs makes to r²SCAN+rVV10's level in that cell. VASP's energy of the relaxation that follows is added where an electron leaves, and subtracted where one arrives. A level that takes several electrons at once is the mean of its steps. These levels weren't converged in the cell's size or checked against measurements, and a d or f level can depend strongly on the functional from which G₀W₀ starts.", "host's_gap_eV": 1.41, "levels": {"(+1/0)": {"r²SCAN+rVV10's_level_as_percent_of_HSE06's_gap": 14, "doubt": "Our DFT code warned of this quasiparticle, or it mixes several of r²SCAN's orbitals.", "G₀W₀'s_level_above_its_valence_band_eV": 0.11, "as_percent_of_its_gap": 8, "steps": [{"from_charge": 0, "to_charge": 1, "G₀W₀'s_level_with_the_atoms_held_eV": 0.07, "r²SCAN+rVV10's_relaxation_energy_eV": 0.06, "change_in_a_larger_supercell_eV": -0.02}]}, "(0/−1)": {"r²SCAN+rVV10's_level_as_percent_of_HSE06's_gap": 45, "G₀W₀'s_level_above_its_valence_band_eV": 0.56, "as_percent_of_its_gap": 40, "steps": [{"from_charge": 0, "to_charge": -1, "G₀W₀'s_level_with_the_atoms_held_eV": 0.77, "r²SCAN+rVV10's_relaxation_energy_eV": 0.12, "change_in_a_larger_supercell_eV": -0.09}]}, "(−1/−2)": {"r²SCAN+rVV10's_level_as_percent_of_HSE06's_gap": 82, "doubt": "Our DFT code warned of this quasiparticle, or it mixes several of r²SCAN's orbitals.", "G₀W₀'s_level_above_its_valence_band_eV": 1.28, "as_percent_of_its_gap": 91, "steps": [{"from_charge": -2, "to_charge": -1, "G₀W₀'s_level_with_the_atoms_held_eV": 1.24, "r²SCAN+rVV10's_relaxation_energy_eV": 0.05, "change_in_a_larger_supercell_eV": -0.01}]}}}}, "HSE06": {"method": {"name": "HSE06 supercell at one k-point, with the atoms relaxed from where r²SCAN+rVV10 left them after a search in PBEsol, and corrected for its size, with r²SCAN+rVV10's changes of energy in a larger supercell of 114 atoms at four k-points", "program": "Our DFT code, after the semilocal runs in VASP 6.6.1, with our own scripts for the search, the relaxations and the size correction", "known_error": "As it's run here, against 33 measured levels of 4d and 5d metals on a site (21 in Si or Ge), this method was 0.12 eV off on average, or 10% of the gap (32% at worst), and mostly too high, where guessing mid-gap is 26% off. Any that it didn't find in the gap (6) count as at its edge. That passed our mark. The tests of the method as it's run here weren't blind: the calculation, and our rules for which values count, were refined after results on those cases had been seen, though nothing was fitted to them."}, "values": {"host_band_gap_eV": 1.35, "stable_charges": [1, 0, -1, -2], "transition_levels": [{"charges": "+1/0", "above_valence_band_eV": 0.08, "below_conduction_band_eV": 1.26}, {"charges": "0/-1", "above_valence_band_eV": 0.48, "below_conduction_band_eV": 0.87}, {"charges": "-1/-2", "above_valence_band_eV": 1.08, "below_conduction_band_eV": 0.27}]}}, "DD-RSH-CAM": {"method": {"name": "DD-RSH-CAM supercell at one k-point, with the atoms relaxed from where r²SCAN+rVV10 left them after a search in PBEsol, and corrected for its size, with r²SCAN+rVV10's changes of energy in a larger supercell of 114 atoms at four k-points", "program": "Our DFT code, after the semilocal runs in VASP 6.6.1, with our own scripts for the search, the relaxations and the size correction", "known_error": "As it's run here, against 31 measured levels of 4d and 5d metals on a site (21 in Si or Ge), this method was 0.17 eV off on average, or 13% of the gap (32% at worst), and mostly too high, where guessing mid-gap is 25% off. Any that it didn't find in the gap (6) count as at its edge. That passed our mark. It gave no value for 2 more. The tests of the method as it's run here weren't blind: the calculation, and our rules for which values count, were refined after results on those cases had been seen, though nothing was fitted to them."}, "values": {"host_band_gap_eV": 1.38, "stable_charges": [1, 0, -1, -2], "transition_levels": [{"charges": "+1/0", "above_valence_band_eV": 0.1, "below_conduction_band_eV": 1.27}, {"charges": "0/-1", "above_valence_band_eV": 0.47, "below_conduction_band_eV": 0.9}, {"charges": "-1/-2", "above_valence_band_eV": 1.09, "below_conduction_band_eV": 0.28}]}}}, "formation_energy_from_the_elements_in_mid_gap": {"about": "The guest comes from its element at 0 K, and any atom that it replaces returns to its own, so no compound limits their chemical potentials. The Fermi level is in the middle of HSE06's gap, and each method has its own lowest charge there. The elements have r²SCAN's structures and magnetic orders in each method, but for weak moments and moves worth under 0.05 eV, and any change that r²SCAN found in a larger supercell is added in each. Unless it's noted otherwise, the r²SCAN and rev-vdW-DF2 values are VASP's, shifted by our DFT code's difference from it on single points in r²SCAN. The HSE06 value comes from the same code and supercells as its levels, with no dispersion forces. The rev-vdW-DF2 value comes from single points in VASP on r²SCAN's structures and spins, at each charge within 0.5 eV of the lowest in r²SCAN. HSE06's and rev-vdW-DF2's formation energies haven't been checked against measurements. HSE06's value rests on elemental Mo and Pd, and a hybrid is poorly suited to a metal with partly filled d bands.", "r²SCAN+rVV10": {"program": "VASP, shifted towards our DFT code", "charge": -1, "energy_eV": 5.09}, "HSE06": {"program": "our DFT code", "charge": -1, "energy_eV": 5.08, "by_charge_with_fermi_level_at_valence_band_top_eV": {"+1": 5.19, "0": 5.27, "−1": 5.75, "−2": 6.83}}, "rev-vdW-DF2": {"program": "VASP, shifted towards our DFT code", "charge": -1, "energy_eV": 4.9}, "agreement": {"on_the_sign": "they agree", "spread_eV": 0.19, "spread_as_percent_of_the_mean_size": 4}}, "explaining_quantities": {"about": "These are for the first supercell, and the charges that came out stable, except those whose energy is only an estimate. Each functional relaxes from the last one's structure, and stops once it's predicted to gain under 8 meV more (16 in r²SCAN, after its first step), so distances may be a few hundredths of an Å off its own minimum, or still the last one's. One k-point can split bonds that should be equal, by as much as 6% for a soft centre in a narrow gap, and so a splitting of that size doesn't show a real distortion. A guest's move off its site may be false too. Orbitals are Kohn–Sham ones at the supercell's one k-point, which misses the band edges, and count from that functional's own valence-band top with no correction for the cell's charge, so they aren't transition levels. The nearest atoms needn't all be bonded.", "host_band_edges_on_r²SCAN+rVV10's_structure_with_the_mean_potentials_aligned": {"r²SCAN+rVV10": {"valence_band_top_eV": 0.0, "conduction_band_bottom_eV": 1.02}, "HSE06": {"valence_band_top_eV": -0.29, "conduction_band_bottom_eV": 1.19}}, "host_static_permittivity_in_r²SCAN_principal_values": [5.8, 14.8, 14.8], "r²SCAN+rVV10": {"moments_and_shares": "within VASP's atomic spheres", "nearest_atoms_of_the_replaced_atom_Å": {"S": [2.4, 2.4, 2.4, 2.4, 2.4, 2.41]}, "by_charge": {"+1": {"no_atom_moved_in_this_functional": true, "nearest_atoms_Å": {"S": [2.32, 2.32, 2.37, 2.37, 2.53], "Mo": [2.83, 2.89]}, "guest_off_its_site_Å": 0.49, "largest_move_of_a_host_atom_Å": 0.28, "the_cell's_moment_μB": 1, "moment_on_the_guest_μB": 0.05, "highest_filled_orbital": {"eV": -0.36, "percent_on_the_guest": 1}, "lowest_empty_orbital": {"eV": -0.12, "percent_on_the_guest": 8}}, "0": {"is_settled": false, "no_atom_moved_in_this_functional": true, "nearest_atoms_Å": {"S": [2.32, 2.32, 2.35, 2.36, 2.56], "Mo": [2.78, 2.87]}, "guest_off_its_site_Å": 0.54, "largest_move_of_a_host_atom_Å": 0.3, "the_cell's_moment_μB": 0, "highest_filled_orbital": {"eV": -0.08, "percent_on_the_guest": 7}, "lowest_empty_orbital": {"eV": 0.42, "percent_on_the_guest": 10}}, "-1": {"no_atom_moved_in_this_functional": true, "nearest_atoms_Å": {"S": [2.31, 2.32, 2.33, 2.36, 2.58], "Mo": [2.77, 2.79]}, "guest_off_its_site_Å": 0.57, "largest_move_of_a_host_atom_Å": 0.25, "the_cell's_moment_μB": 1, "moment_on_the_guest_μB": 0.06, "highest_filled_orbital": {"eV": 0.46, "percent_on_the_guest": 8}, "lowest_empty_orbital": {"eV": 0.82, "percent_on_the_guest": 9}}, "-2": {"is_settled": false, "no_atom_moved_in_this_functional": true, "nearest_atoms_Å": {"S": [2.31, 2.31, 2.33, 2.33], "Mo": [2.75, 2.76]}, "guest_off_its_site_Å": 0.58, "largest_move_of_a_host_atom_Å": 0.13, "the_cell's_moment_μB": 0, "highest_filled_orbital": {"eV": 0.83, "percent_on_the_guest": 8}, "lowest_empty_orbital": {"eV": 1.2, "percent_on_the_guest": 5}}}}, "HSE06": {"moments_and_shares": "Hirshfeld's and Voronoi's, in our DFT code", "nearest_atoms_of_the_replaced_atom_Å": {"S": [2.39, 2.39, 2.39, 2.39, 2.39, 2.39]}, "by_charge": {"+1": {"nearest_atoms_Å": {"S": [2.31, 2.31, 2.35, 2.36, 2.54], "Mo": [2.83]}, "guest_off_its_site_Å": 0.49, "largest_move_of_a_host_atom_Å": 0.29, "the_cell's_moment_μB": 1, "moment_on_the_guest_μB": 0.05, "highest_filled_orbital": {"eV": -0.39, "percent_on_the_guest": 0}, "lowest_empty_orbital": {"eV": 0.22, "percent_on_the_guest": 6}}, "0": {"nearest_atoms_Å": {"S": [2.31, 2.31, 2.33, 2.35, 2.56], "Mo": [2.78, 2.87]}, "guest_off_its_site_Å": 0.53, "largest_move_of_a_host_atom_Å": 0.31, "the_cell's_moment_μB": 0, "highest_filled_orbital": {"eV": -0.18, "percent_on_the_guest": 5}, "lowest_empty_orbital": {"eV": 0.82, "percent_on_the_guest": 8}}, "-1": {"nearest_atoms_Å": {"S": [2.3, 2.3, 2.32, 2.33, 2.76], "Mo": [2.76, 2.78]}, "guest_off_its_site_Å": 0.57, "largest_move_of_a_host_atom_Å": 0.2, "the_cell's_moment_μB": 1, "moment_on_the_guest_μB": 0.07, "highest_filled_orbital": {"eV": 0.37, "percent_on_the_guest": 6}, "lowest_empty_orbital": {"eV": 1.3, "percent_on_the_guest": 7}}, "-2": {"nearest_atoms_Å": {"S": [2.3, 2.3, 2.32, 2.32], "Mo": [2.75, 2.76]}, "guest_off_its_site_Å": 0.59, "largest_move_of_a_host_atom_Å": 0.13, "the_cell's_moment_μB": 0, "highest_filled_orbital": {"eV": 0.89, "percent_on_the_guest": 5}, "lowest_empty_orbital": {"eV": 1.54, "percent_on_the_guest": 0}}}}, "DD-RSH-CAM": {"moments_and_shares": "Hirshfeld's and Voronoi's, in our DFT code", "nearest_atoms_of_the_replaced_atom_Å": {"S": [2.39, 2.39, 2.39, 2.39, 2.39, 2.39]}, "by_charge": {"+1": {"nearest_atoms_Å": {"S": [2.31, 2.31, 2.35, 2.36, 2.55], "Mo": [2.83, 2.88]}, "guest_off_its_site_Å": 0.49, "largest_move_of_a_host_atom_Å": 0.29, "the_cell's_moment_μB": 1, "moment_on_the_guest_μB": 0.05, "highest_filled_orbital": {"eV": -0.38, "percent_on_the_guest": 0}, "lowest_empty_orbital": {"eV": 0.26, "percent_on_the_guest": 6}}, "0": {"nearest_atoms_Å": {"S": [2.31, 2.31, 2.33, 2.35, 2.57], "Mo": [2.78, 2.87]}, "guest_off_its_site_Å": 0.53, "largest_move_of_a_host_atom_Å": 0.31, "the_cell's_moment_μB": 0, "highest_filled_orbital": {"eV": -0.15, "percent_on_the_guest": 5}, "lowest_empty_orbital": {"eV": 0.82, "percent_on_the_guest": 7}}, "-1": {"nearest_atoms_Å": {"S": [2.3, 2.31, 2.32, 2.33, 2.76], "Mo": [2.77, 2.78]}, "guest_off_its_site_Å": 0.57, "largest_move_of_a_host_atom_Å": 0.19, "the_cell's_moment_μB": 1, "moment_on_the_guest_μB": 0.06, "highest_filled_orbital": {"eV": 0.36, "percent_on_the_guest": 5}, "lowest_empty_orbital": {"eV": 1.29, "percent_on_the_guest": 7}}, "-2": {"nearest_atoms_Å": {"S": [2.3, 2.3, 2.32, 2.32], "Mo": [2.75, 2.77]}, "guest_off_its_site_Å": 0.58, "largest_move_of_a_host_atom_Å": 0.13, "the_cell's_moment_μB": 0, "highest_filled_orbital": {"eV": 0.87, "percent_on_the_guest": 5}, "lowest_empty_orbital": {"eV": 1.56, "percent_on_the_guest": 0}}}}}, "structure": {"host": {"relaxed_in": "r²SCAN+rVV10", "relaxed_by": "our DFT code", "cell": {"a": 3.173, "c": 12.436}, "sites": [["Mo", "2c", "1/3", "2/3", 0.25], ["S", "4f", "1/3", "2/3", 0.6249]], "starting_structure": "a measured one from the Crystallography Open Database"}, "defect_in_r²SCAN+rVV10": {"supercell_vectors_Å": [[9.52, 0.0, 0.0], [4.76, 8.244, 0.0], [0.0, 0.0, 12.436]], "the_16_nearest_atoms_from_the_guest_by_charge_Å": {"+1": [["S", -1.78, -0.51, -1.41], ["S", 1.68, -0.63, -1.47], ["S", -1.63, -0.39, 1.66], ["S", 1.55, -0.54, 1.71], ["S", -0.14, 2.22, -1.21], ["Mo", 1.55, -2.36, 0.16], ["Mo", -1.72, -2.31, 0.18], ["Mo", 3.08, 0.4, 0.19], ["S", -0.15, 2.48, 1.93], ["Mo", -3.32, 0.47, 0.21], ["Mo", 1.42, 3.2, 0.29], ["S", -0.11, -3.26, -1.36], ["S", -0.1, -3.21, 1.74], ["Mo", -1.73, 3.22, 0.31], ["S", 3.01, 2.26, -1.31], ["S", 3.04, 2.24, 1.78]], "0, not settled": [["S", 1.66, -0.59, -1.51], ["S", -1.8, -0.42, -1.41], ["S", -1.66, -0.31, 1.63], ["S", 1.54, -0.52, 1.71], ["S", -0.19, 2.25, -1.21], ["Mo", 1.53, -2.31, 0.14], ["Mo", -1.77, -2.25, 0.17], ["Mo", 3.04, 0.44, 0.17], ["S", -0.2, 2.5, 1.88], ["Mo", -3.38, 0.55, 0.19], ["S", -0.16, -3.19, -1.37], ["Mo", 1.36, 3.25, 0.27], ["S", -0.15, -3.14, 1.71], ["Mo", -1.81, 3.25, 0.27], ["S", 2.95, 2.31, -1.33], ["S", 2.98, 2.28, 1.75]], "-1": [["S", -1.76, -0.4, -1.43], ["S", -1.63, -0.29, 1.63], ["S", 1.74, -0.48, -1.48], ["S", 1.61, -0.39, 1.67], ["S", -0.07, 2.28, -1.21], ["Mo", 1.63, -2.24, 0.14], ["Mo", -1.7, -2.21, 0.16], ["S", -0.08, 2.52, 1.87], ["Mo", 3.2, 0.53, 0.16], ["Mo", -3.32, 0.59, 0.17], ["S", -0.05, -3.11, -1.37], ["S", -0.05, -3.07, 1.7], ["Mo", 1.51, 3.3, 0.26], ["Mo", -1.68, 3.31, 0.26], ["S", 3.09, 2.39, -1.34], ["S", -3.24, 2.42, -1.35]], "-2, not settled": [["S", -1.69, -0.32, 1.54], ["S", -1.69, -0.33, -1.54], ["S", 1.7, -0.36, 1.55], ["S", 1.71, -0.36, -1.55], ["Mo", -1.67, -2.18, 0.0], ["Mo", 1.69, -2.19, 0.0], ["S", -0.03, 2.44, -1.56], ["S", -0.03, 2.44, 1.57], ["Mo", 3.28, 0.59, 0.0], ["Mo", -3.29, 0.61, 0.0], ["S", 0.0, -3.05, -1.54], ["S", 0.0, -3.05, 1.54], ["Mo", 1.58, 3.32, 0.01], ["Mo", -1.62, 3.36, 0.0], ["S", 3.17, 2.43, -1.54], ["S", 3.18, 2.43, 1.55]]}}}, "notes": {"on all the methods": ["Charges from +2 to −4 were calculated, in a supercell of 54 atoms whose images lie 9.5 Å apart. There, at one mean-value k-point, away from Γ, VASP relaxed 100 defect structures with PBEsol, and then, with r²SCAN+rVV10, the best at each charge that the defect held. A relaxation stops, often at its first step in the second functional, once it is predicted to gain under 4 meV more in the first or 8 meV in the second (16 after its first step), and that gain is counted. One that runs out of steps may have up to 50 meV left. The size correction (after Kumagai and Oba) uses a static permittivity of 5.8 to 14.8 by axis. That correction takes the crystal as uniform, and served for the search's comparisons of sites, structures and spins in PBEsol and r²SCAN+rVV10, and for relaxation energies. For the formation energies and levels it was then replaced, in each functional and supercell, by a like correction for a Gaussian charge in a stack of dielectric slabs, one for each layer, with 0.7 Å of vacuum between them and the same overall permittivities. That includes a dipole across the nearest gap between layers, whose size was matched to the far atoms' potentials. None of the tests against measurements used the slabs. Of the structures in PBEsol, 52 began from random distortions, at charges of +1, 0, −1, −2 and −3, and one of these came to no usable end. Where PBEsol left other forms near the best there, the lowest few were relaxed in r²SCAN+rVV10 too. Last, nine in PBEsol began from the best structure of a nearby charge. That stage found no clearly lower state that is counted. Since the first supercell's size can decide between close structures, four more of them, at charges of 0, −1 and −2, were relaxed in r²SCAN+rVV10 in a larger one too. No clearly lower state came of that.", "Only the nearest neighbours are listed, so longer bonds may be left out.", "Every value leaves out spin–orbit coupling, which in r²SCAN+rVV10 hardly changes the host's gap.", "The host was relaxed with its symmetry kept. On a coarser k-mesh that both codes took, VASP's gap with the supercell's PAW files differs from our DFT code's in HSE06 by +0.013 eV (+0.9%), and in DD-RSH-CAM by +0.011 eV (+0.7%).", "DD-RSH-CAM's share of exact exchange comes from the electronic permittivity in r²SCAN, and wasn't made self-consistent. Fitted to the screening in the random-phase approximation on r²SCAN's bands, its inverse range is 1.39 Å⁻¹.", "The search can still miss a lower structure. In 91 settled defects of a random sample, twelve further random starting structures at each charge that they held lowered the least energy at some Fermi level by over 0.1 eV in 11, in r²SCAN's first supercell. The median of those falls was 0.4 eV (17% of the gap), and the largest 1.9 eV. Counting unstable charges too, 27 of 424 states fell by over 0.1 eV. This record's values include no such further random structures.", "To scale any error here, 0.1 eV is 6.8% of this crystal's gap in HSE06. The tests and other runs of ours that the methods' notes cite mostly used earlier builds of the programs."], "on r²SCAN+rVV10": ["Aligned by the mean electrostatic potential, HSE06's valence-band top lies 0.29 eV below r²SCAN+rVV10's, and its conduction-band bottom 0.17 eV above r²SCAN+rVV10's, whose gap is 1.02 eV with the supercell's settings. Unless it is said below, a deep level stays put while those edges move, so its depth changes by that edge's shift.", "With r²SCAN+rVV10, VASP also relaxed the states that are stable or nearly so in a larger supercell, of 114 atoms whose images lie 13.8 Å apart, and corrected them likewise. That changed their energies by +0.21 eV at +1, +0.18 eV at 0, +0.09 eV at −1, 0.00 eV at −1 with the hole trapped, +0.08 eV at −2 and −0.10 eV at −3. In that cell they and the perfect crystal were last relaxed with four k-points in place of one, which by itself changed their energies by up to 0.03 eV, except that a state with a trapped or a widely spread carrier kept one, and takes that change from a state without it. The results include those changes, while the structures and the relaxation that follows a capture are the first cell's. Any other charge takes the change of the nearest one that was repeated without a trapped carrier. Counting from the valence-band top, the first cell alone gave (+1/0) at 0.23 eV; (0/−1) at 0.75 eV; (−1/−2) at 1.23 eV. A still larger cell might move the formation energy by up to as much again, either way.", "At a charge of −2, it has 4 S at 2.32 Å and 2 Mo at 2.75 Å, where Mo had 6 S at 2.40 Å (of which 2 S are now 2.90 Å away), and lies 0.6 Å off the site. At a charge of −1, with one unpaired electron and 52% of the atoms' spin on two Mo, it has 5 S at 2.31 to 2.58 Å and 2 Mo at 2.78 Å, where Mo had 6 S at 2.40 Å (of which 1 S is now 3.14 Å away), and lies 0.6 Å off the site. At a charge of 0, it has 5 S at 2.32 to 2.56 Å and 1 Mo at 2.78 Å, where Mo had 6 S at 2.40 Å (of which 1 S is now 3.14 Å away), and lies 0.5 Å off the site. At a charge of +1, with one unpaired electron and 64% of the atoms' spin on two Mo, it has 5 S at 2.32 to 2.53 Å and 1 Mo at 2.83 Å, where Mo had 6 S at 2.40 Å (of which 1 S is now 3.15 Å away), and lies 0.5 Å off the site.", "At a charge of 0 the defect can capture an electron from the conduction-band bottom, which frees 0.82 eV. The atoms then move, by 1.9 amu^½ Å in mass-weighted distance, and give 0.12 eV to phonons, so the emission peaks at 0.70 eV. By the forces that set off that motion, the phonons' mean energy is 26 meV, and so the Huang–Rhys factor is 4.5. That makes the band 0.13 eV wide at half its height in the cold, and 0.19 eV at 300 K. The two states' parabolas cross 1.0 eV up, which is the classical barrier to capture without light. Any error in HSE06's gap passes into these energies. Stiff modes rule the phonons' mean energy, so the Huang–Rhys factor is a lower bound. This isn't the light of a transition within Pd's own d or f shells, which wasn't calculated. In our tests of an earlier version of this method in GaN, emission peaks were 0.15 to 0.9 eV too low, or 4 to 26% of its gap.", "Each layer's mean position in its plane was held, since in a supercell one defect can make whole layers slide, as it couldn't in a large crystal. Where Pd has a partly filled d or f shell, its levels are less sure, since r²SCAN misplaces such a shell. The spin isn't settled, since in the first supercell, with two unpaired electrons the charge of 0 lies only about 0.06 eV higher than with none; and with two unpaired electrons the charge of −2 lies only about 0.15 eV higher than with none. That near the conduction-band bottom, and at so high a charge, (−1/−2) may not lie in the gap at all, given the error of the correction for the cell's size. No sure result came of the search for a distortion that traps a hole at a charge of −2, so a lower state at a charge of −1 may have been missed.", "These numbers aren't settled, and are only for information. With the Fermi level at the valence-band top, the formation energy came out at 3.75 eV at a charge of +2.", "At a charge of −3, where it isn't stable, the last carriers may be the band's own, which only so small a cell holds near the defect. The level (+1/0) lies inside r²SCAN's own valence band, and would leave the gap if it moved with that edge to HSE06's.", "The chemical potentials rest on energies at 0 K in r²SCAN+rVV10, by our DFT code, of the elements, the host and any competing phases, each relaxed within its symmetry and searched for lower magnetic states in small cells. Those phases were picked from lists of known and predicted crystals by earlier calculations and learned potentials' estimates, so one may have been missed. Unmeasured cells that seem to be only the host with a little of the guest weren't counted.", "The formation energy depends only on the difference between the two chemical potentials, and other pairs may give the same."], "on HSE06": ["Our DFT code then relaxed the perfect cell and ten of the defect's structures in HSE06, on the same lattice but without dispersion forces. The perfect cell's atoms moved by up to 0.02 Å, which gained 0.14 eV, and the defect's structures were given the same moves beforehand. The valence-band top and the gap of 1.35 eV are HSE06's by our DFT code for the crystal's own cell, whose atoms were relaxed likewise, but on a k-mesh and with its symmetry kept. That narrowed the gap by 0.13 eV.", "At each structure's end our DFT code searched for a lower electronic state, with the net spin free. The atoms were held in that search, so it can miss a state that is lower only once they have moved. At a charge of +2 the state that counts is that search's, with opposed moments and no net spin, and lies 0.08 eV below the state with no net spin from which the search began, which is part of its gain on relaxing.", "With r²SCAN+rVV10, VASP also relaxed the states that are stable or nearly so in a larger supercell, of 114 atoms whose images lie 13.8 Å apart, and corrected them likewise. That changed their energies by +0.21 eV at +1, +0.18 eV at 0, +0.09 eV at −1, +0.08 eV at −2 and −0.10 eV at −3. In that cell they and the perfect crystal were last relaxed with four k-points in place of one, which by itself changed their energies by up to 0.03 eV, except that a state with a trapped or a widely spread carrier kept one, and takes that change from a state without it. HSE06 wasn't run in that cell, and its energies at those charges are given the same changes. Any other charge takes the change of the nearest one that was repeated without a trapped carrier. Where its own hole is spread and not trapped, that state takes the change of the one without it.", "As the Fermi level rises through the gap, the defect's charge goes from +1 to 0, then −1, then −2. (+1/0) lies 0.08 eV above the valence-band top and 1.26 eV below the conduction-band bottom. (0/−1) lies 0.48 eV above the valence-band top and 0.87 eV below the conduction-band bottom. (−1/−2) lies 1.08 eV above the valence-band top and 0.27 eV below the conduction-band bottom.", "Counting from the valence-band top, the study from r²SCAN+rVV10's energies, in HSE06's gap of 1.48 eV on r²SCAN's structure, has (+1/0) at 0.20 eV; (0/−1) at 0.66 eV; (−1/−2) at 1.22 eV.", "At a charge of −2, it has 4 S at 2.31 Å and 2 Mo at 2.76 Å, where Mo had 6 S at 2.39 Å (of which 2 S are now 2.90 Å away), and lies 0.6 Å off the site. At a charge of −1, with one unpaired electron and 46% of the atoms' spin on two Mo, it has 5 S at 2.30 to 2.76 Å and 2 Mo at 2.77 Å, where Mo had 6 S at 2.39 Å (of which 1 S is now 3.02 Å away), and lies 0.6 Å off the site. At a charge of 0, it has 5 S at 2.31 to 2.56 Å and 1 Mo at 2.78 Å, where Mo had 6 S at 2.39 Å (of which 1 S is now 3.13 Å away), and lies 0.5 Å off the site. At a charge of +1, with one unpaired electron and 63% of the atoms' spin on two Mo, it has 5 S at 2.31 to 2.54 Å, where Mo had 6 S at 2.39 Å (of which 1 S is now 3.15 Å away), and lies 0.5 Å off the site.", "The defect's own relaxation in HSE06 gained 0.10 eV at +2, 0.01 eV at +1, 0.01 eV at 0, 0.01 eV at −1, 0.00 eV at −2 and 0.05 eV at −3.", "At a charge of 0 the defect can capture an electron from the conduction-band bottom, which frees 0.87 eV. The atoms then move, by 2.5 amu^½ Å in mass-weighted distance, and give 0.14 eV to phonons, so the emission peaks at 0.73 eV. By the forces that set off that motion, the phonons' mean energy is 26 meV, and so the Huang–Rhys factor is 5.3. That makes the band 0.14 eV wide at half its height in the cold, and 0.21 eV at 300 K. The two states' parabolas cross 0.98 eV up, which is the classical barrier to capture without light. Any error in HSE06's gap passes into these energies. Stiff modes rule the phonons' mean energy, so the Huang–Rhys factor is a lower bound. This isn't the light of a transition within Pd's own d or f shells, which wasn't calculated. This hybrid's light, as it's calculated here, wasn't checked against measurement.", "Each layer's mean position in its plane was held, since in a supercell one defect can make whole layers slide, as it couldn't in a large crystal. Where Pd has a partly filled d or f shell, its levels are less sure, since its starting structures and spins come from semilocal functionals, and a hybrid too can misplace such a shell. That near the conduction-band bottom, and at so high a charge, (−1/−2) may not lie in the gap at all, given the error of the correction for the cell's size. No sure result came of the search for a distortion that traps a hole at a charge of −2, so a lower state at a charge of −1 may have been missed.", "The level (+1/0) lies so near the valence-band top that the charge +1 may not be stable."], "on DD-RSH-CAM": ["Our DFT code then relaxed the perfect cell and ten of the defect's structures in DD-RSH-CAM, on the same lattice but without dispersion forces. The perfect cell's atoms moved by up to 0.02 Å, which gained 0.14 eV, and the defect's structures were given the same moves beforehand. The valence-band top and the gap of 1.38 eV are DD-RSH-CAM's by our DFT code for the crystal's own cell, whose atoms were relaxed likewise, but on a k-mesh and with its symmetry kept. That narrowed the gap by 0.11 eV. DD-RSH-CAM's share of exact exchange falls from 100% at short range to 8% at long range, which is the inverse of the crystal's electronic permittivity, and is half way between at 0.3 Å. Where a band edge is made of d levels whose shell isn't full, DD-RSH-CAM's gap can be far too wide: by 1 to 3 eV in the monoxides from MnO to NiO (Liu et al., 2020, J. Phys.: Condens. Matter 32, 015502). In our tests it is 0.7 eV too wide in TiO₂, whose shell is empty, and in LiCoO₂, whose cobalt has no moment, it is 6.5 eV where HSE06 gives 4.2.", "At each structure's end our DFT code searched for a lower electronic state, with the net spin free. The atoms were held in that search, so it can miss a state that is lower only once they have moved. At a charge of +2 it found a state 0.08 eV lower, with a net moment of 0.0 μB, which isn't counted, since a carrier is in a band or a wide orbital there, which gains too much by exchange with itself in so small a cell.", "With r²SCAN+rVV10, VASP also relaxed the states that are stable or nearly so in a larger supercell, of 114 atoms whose images lie 13.8 Å apart, and corrected them likewise. That changed their energies by +0.21 eV at +1, +0.18 eV at 0, +0.09 eV at −1, +0.08 eV at −2 and −0.10 eV at −3. In that cell they and the perfect crystal were last relaxed with four k-points in place of one, which by itself changed their energies by up to 0.03 eV, except that a state with a trapped or a widely spread carrier kept one, and takes that change from a state without it. DD-RSH-CAM wasn't run in that cell, and its energies at those charges are given the same changes. Any other charge takes the change of the nearest one that was repeated without a trapped carrier. Where its own hole is spread and not trapped, that state takes the change of the one without it.", "As the Fermi level rises through the gap, the defect's charge goes from +1 to 0, then −1, then −2. (+1/0) lies 0.10 eV above the valence-band top and 1.27 eV below the conduction-band bottom. (0/−1) lies 0.47 eV above the valence-band top and 0.90 eV below the conduction-band bottom. (−1/−2) lies 1.09 eV above the valence-band top and 0.28 eV below the conduction-band bottom.", "Counting from the valence-band top, the study from r²SCAN+rVV10's energies, in HSE06's gap of 1.5 eV, has (+1/0) at 0.20 eV; (0/−1) at 0.66 eV; (−1/−2) at 1.22 eV. That puts (+1/0) 1.28 eV, (0/−1) 0.82 eV and (−1/−2) 0.26 eV below HSE06's conduction-band bottom.", "At a charge of −2, it has 4 S at 2.31 Å and 2 Mo at 2.76 Å, where Mo had 6 S at 2.39 Å (of which 2 S are now 2.90 Å away), and lies 0.6 Å off the site. At a charge of −1, with one unpaired electron and 67% of the atoms' spin on four Mo, it has 5 S at 2.30 to 2.76 Å and 2 Mo at 2.77 Å, where Mo had 6 S at 2.39 Å (of which 1 S is now 3.02 Å away), and lies 0.6 Å off the site. At a charge of 0, it has 5 S at 2.31 to 2.57 Å and 1 Mo at 2.78 Å, where Mo had 6 S at 2.39 Å (of which 1 S is now 3.13 Å away), and lies 0.5 Å off the site. At a charge of +1, with one unpaired electron and 63% of the atoms' spin on two Mo, it has 5 S at 2.31 to 2.55 Å, where Mo had 6 S at 2.39 Å (of which 1 S is now 3.15 Å away), and lies 0.5 Å off the site.", "The defect's own relaxation in DD-RSH-CAM gained 0.01 eV at +2, 0.02 eV at +1, 0.02 eV at 0, 0.01 eV at −1, 0.00 eV at −2 and 0.05 eV at −3.", "At a charge of 0 the defect can capture an electron from the conduction-band bottom, which frees 0.90 eV. The atoms then move, by 2.5 amu^½ Å in mass-weighted distance, and give 0.14 eV to phonons, so the emission peaks at 0.76 eV. By the forces that set off that motion, the phonons' mean energy is 25 meV, and so the Huang–Rhys factor is 5.5. That makes the band 0.14 eV wide at half its height in the cold, and 0.21 eV at 300 K. The two states' parabolas cross 1.1 eV up, which is the classical barrier to capture without light. Any error in DD-RSH-CAM's gap passes into these energies. Stiff modes rule the phonons' mean energy, so the Huang–Rhys factor is a lower bound. This isn't the light of a transition within Pd's own d or f shells, which wasn't calculated. This hybrid's light, as it's calculated here, wasn't checked against measurement.", "Each layer's mean position in its plane was held, since in a supercell one defect can make whole layers slide, as it couldn't in a large crystal. Where Pd has a partly filled d or f shell, its levels are less sure, since its starting structures and spins come from semilocal functionals, and a hybrid too can misplace such a shell. That near the conduction-band bottom, and at so high a charge, (−1/−2) may not lie in the gap at all, given the error of the correction for the cell's size. No sure result came of the search for a distortion that traps a hole at a charge of −2, so a lower state at a charge of −1 may have been missed.", "The level (+1/0) lies so near the valence-band top that the charge +1 may not be stable."]}, "run_times": ["HSE06 single point, with a search for lower states, in our DFT code (54 atoms): 16 s on one H100.", "HSE06 relaxation, with a search for lower states, in our DFT code (54 atoms): 13 s on one H100.", "HSE06 band edges of the host in our DFT code, 2 runs (6 atoms): 10 to 11 s each on 16 vCPUs (AMD EPYC).", "HSE06 relaxation of the host's own cell in our DFT code (6 atoms): 13 s on 8 vCPUs (AMD EPYC).", "HSE06 relaxation, with a search for lower states, in our DFT code, 10 runs (54 atoms): 415 to 2,042 s each on 8 vCPUs (AMD EPYC, Intel Xeon).", "DD-RSH-CAM single point, with a search for lower states, in our DFT code (54 atoms): 32 s on one H100.", "DD-RSH-CAM relaxation, with a search for lower states, in our DFT code (54 atoms): 18 s on one H100.", "DD-RSH-CAM band edges of the host in our DFT code, 2 runs (6 atoms): 11 s each on 16 vCPUs (AMD EPYC).", "DD-RSH-CAM relaxation of the host's own cell in our DFT code (6 atoms): 11 s on 8 vCPUs (AMD EPYC).", "DD-RSH-CAM relaxation, with a search for lower states, in our DFT code, 10 runs (54 atoms): 641 to 2,373 s each on 8 vCPUs (AMD EPYC, Intel Xeon).", "HSE06 single point, with a search for lower states, in our DFT code (54 atoms): 15 s on one H200.", "DD-RSH-CAM single point, with a search for lower states, in our DFT code (54 atoms): 28 s on one H200.", "HSE06 single point of a reference in our DFT code, 2 runs (1 atoms): 12 to 25 s each on 8 vCPUs (AMD EPYC).", "r²SCAN+rVV10 single point, with a search for lower states, in our DFT code, 5 runs (54 atoms): 63 to 297 s each on 8 vCPUs (AMD EPYC, Intel Xeon).", "r²SCAN+rVV10 single point of a reference in our DFT code, 2 runs (1 atoms): 4 s each on 8 vCPUs (AMD EPYC).", "G₀W₀ of the host in our DFT code (6 atoms): 5 s on 32 vCPUs (AMD EPYC).", "G₀W₀ of a doped supercell in our DFT code, 2 runs (54 atoms): 47 to 54 s each on 16 vCPUs (AMD EPYC)."]}